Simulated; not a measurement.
{"formula": "Y3ScCu4", "space_group": "P4/mmm", "property": "electric field gradients and quadrupole couplings", "method": {"name": "r²SCAN", "program": "dft", "known_error": "In our tests on 74 crystals, 83 quadrupole couplings of various elements lay typically 10% from the measured ones, and within 25% four times in five, though small ones can be far off."}, "caution": "Some of these results are doubtful; see the notes after them.", "values": {"sites": null}, "structure": {"cell": {"a": 3.405, "c": 13.653}, "sites": [["Y", "1a", 0, 0, 0], ["Y", "2g", 0, 0, 0.2574], ["Sc", "1b", 0, 0, 0.5], ["Cu", "2h", 0.5, 0.5, 0.1273], ["Cu", "2h", 0.5, 0.5, 0.3949]], "relaxed_in": "r²SCAN", "starting_structure": "a calculated one from the Alexandria database"}, "ground_state": {"method": "r²SCAN", "program": "dft", "energy_above_hull_meV_per_atom": 23, "magnetic_order": "none"}, "notes_on_the_results": {"notes": ["The gradients are for atoms at rest. Vzz is the tensor's principal value of largest size, in 10²¹ V/m², and η its asymmetry. C_Q is the size of eQVzz/h, for ⁶³Cu, which has spin 3/2 and Q = −220 mb (Stone, IAEA, INDC(NDS)-0833, 2021). A site's number counts its element's sites in the structure's order. None is given as a value, since a gradient at Cu didn't settle.", "The gradient at Cu1 didn't settle, since its Vzz of about +0.04 changes by 0.05 on a coarser mesh of k-points.", "At Cu2, Vzz = −1.07 along c (towards a neighbouring Cu) and η = 0, so ⁶³Cu has C_Q = 5.70 MHz and its NQR line at 2.85 MHz.", "By Löwdin's projections, Cu2's d orbitals hold 9.70 electrons, and dxy + dx²−y² − (dxz + dyz)/2 − dz² is 0.00, with z along the axis of Vzz. These counts move charge from anions to cations, so they compare only between sites with like neighbours, and to about 0.03 electron. A positive imbalance makes Vzz more positive, but uneven p orbitals, which aren't counted, often outweigh it.", "Vzz at other sites: Y1 −0.90, Y2 −1.95, Sc +1.82.", "At another element's site that isn't called unsure, a coarser mesh of k-points may change the gradient by up to a quarter, or by 0.04 × 10²¹ V/m² where it is small."]}, "run_times": {"this_property": ["r²SCAN single point with electric field gradients (8 atoms, 2,592 k-points): 17 s on 16 vCPUs (AMD EPYC).", "r²SCAN single point with electric field gradients (8 atoms, 1,176 k-points): 29 s on 4 vCPUs (AMD EPYC).", "r²SCAN single point (8 atoms, 600 k-points): 28 s on 4 vCPUs (AMD EPYC).", "Together these used 8.3 vCPU-minutes."]}}